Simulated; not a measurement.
{"material": "amorphous Si₇₆Al₂₄ oxynitride with 5% N", "nominal_atomic_percent": {"Al": 8.47, "N": 3.24, "O": 61.48, "Si": 26.82}, "how_its_cells_were_made": "The learned potential PET-MAD-S 1.6 cooled 6 melts of about 102 atoms (starting temperature 4200 to 4500 K) at 93 to 99 K/ps, with its pressure corrected to DFT's, to 45% of their starting temperature, and then to 300 K in a few ps. VASP, in r²SCAN+rVV10 without spin, then relaxed each glass's atoms and volume at 0 K. Springs kept the hot anions from pairing. So fast a quench leaves more disorder than a real glass has, and the composition may really crystallise or unmix.", "cell": "Number 1 of 6. One cell's values scatter about the glass's.", "atoms_in_the_cell": {"Al": 9, "N": 3, "O": 63, "Si": 27}, "structure": {"method": "A learned potential's quench, last relaxed in r²SCAN+rVV10 by our DFT code.", "cubic_cell_side_angstrom": 11.207, "positions_angstrom": {"Al": [[11.18, 1.46, 0.1], [3.97, 9.93, 10.79], [0.76, 10.51, 2.73], [8.85, 2.07, 9.85], [8.04, 8.21, 8.48], [2.04, 2.57, 2.67], [1.9, 5.67, 1.16], [4.56, 8.31, 8.73], [3.3, 0.25, 7.09]], "N": [[5.17, 8.46, 10.8], [7.36, 10.31, 10.68], [10.75, 4.82, 8.87]], "O": [[10.56, 10.8, 3.59], [2.24, 7.95, 6.02], [1.52, 6.61, 9.18], [2.92, 10.33, 0.89], [3.74, 3.03, 10.37], [5.06, 6.13, 1.39], [1.67, 9.14, 3.82], [8.67, 6.07, 4.82], [1.54, 6.49, 2.67], [4.39, 10.05, 7.62], [2.03, 3.84, 8.77], [7.21, 1.77, 10.29], [0.63, 5.02, 0.17], [10.88, 7.49, 4.25], [3.33, 2.71, 3.81], [0.3, 10.98, 0.93], [5.3, 3.58, 1.3], [4.52, 8.5, 2.4], [5.52, 4.86, 3.67], [2.96, 1.29, 8.42], [6.87, 8.1, 1.32], [2.1, 10.57, 6.14], [9.08, 9.63, 8.7], [3.31, 1.79, 1.37], [6.51, 0.24, 8.34], [4.59, 11.13, 2.76], [6.52, 9.81, 3.63], [2.69, 4.09, 1.54], [9.29, 2.56, 8.27], [9.3, 5.46, 0.08], [9.16, 6.91, 2.41], [6.79, 9.92, 6.14], [1.35, 1.82, 10.37], [4.21, 1.11, 5.89], [4.09, 9.43, 4.77], [0.76, 8.67, 10.58], [10.81, 1.35, 5.51], [3.98, 6.99, 7.81], [8.6, 8.68, 4.48], [7.42, 4.97, 1.86], [2.66, 6.98, 0.26], [9.47, 2.01, 3.38], [9.63, 9.35, 0.14], [2.04, 2.55, 6.02], [3.88, 6.1, 5.32], [6.28, 8.75, 8.3], [3.02, 8.88, 9.58], [0.6, 3.21, 3.93], [6.38, 5.65, 6.03], [4.58, 3.68, 5.88], [7.77, 7.64, 10.09], [10.92, 3.75, 6.46], [10.04, 2.99, 10.87], [1.79, 5.58, 6.94], [1.99, 0.54, 2.93], [0.3, 8.79, 1.98], [9.75, 0.57, 10.32], [4.9, 0.15, 10.47], [8.41, 0.13, 4.87], [8.57, 4.66, 7.05], [0.37, 2.35, 1.71], [8.27, 7.24, 7.12], [9.93, 4.43, 2.41]], "Si": [[9.85, 3.92, 7.68], [2.01, 7.72, 10.2], [3.85, 3.2, 0.74], [9.82, 0.74, 4.38], [2.55, 9.33, 5.28], [6.93, 8.67, 10.98], [0.52, 2.69, 5.57], [5.11, 5.05, 5.22], [3.59, 2.49, 5.37], [9.0, 10.29, 10.17], [11.16, 9.42, 0.51], [6.42, 0.39, 10.0], [5.84, 4.89, 2.1], [6.02, 10.17, 7.5], [7.63, 9.93, 4.77], [7.95, 5.93, 6.28], [0.85, 7.79, 3.22], [3.0, 6.62, 6.58], [4.94, 9.69, 3.43], [9.28, 7.31, 4.0], [3.28, 0.28, 1.94], [1.21, 5.19, 8.42], [2.49, 2.44, 9.43], [10.52, 4.61, 10.59], [5.27, 7.72, 1.2], [10.56, 3.04, 2.81], [8.92, 5.49, 1.66]]}}, "density": {"method": "The volume that VASP's r²SCAN+rVV10 gave after the learned potential's quench.", "known_error": "It was 4% from the measured density (root mean square) in 45 oxide glasses and dense films.", "g_per_cm3": 2.42}, "thermal_conductivity": {"method": "Calculated by the harmonic theory of Allen and Feldman, in r²SCAN+rVV10 without spin, by our plane-wave PAW DFT code. That relaxed the cell's atoms again at its volume, to 0.003 eV/Å, and found its force constants by perturbation theory, at 500 eV and Γ. They were interpolated to 4×4×4 wavevectors, with the long-ranged forces of the Born charges. A mode's diffusivity sums its couplings to the others by the heat flux, and we gave that sum's delta function a Gaussian's standard deviation of 1.5 meV, which is four spacings of the lower half of the modes. The modes have Bose–Einstein statistics, and the structure is frozen at every temperature. Anharmonicity, the long free paths of sound waves, any electrons' heat and a film's interfaces are left out.", "known_error": "It usually reads low, and it failed its check on films. For about 55 bulk oxide glasses at room temperature, it gave a median 0.8 of the measured value, and 0.65 to 1.1 for eight in ten. About a quarter of those were measured as diffusivities, which we multiplied by our own heat capacities. For 19 oxide and nitride films the median was 0.8 too, but that range was 0.5 to 1.6, and it predicted the changes between one laboratory's films no better than assuming none. In–Zn and In–Ga–Zn oxides read 0.45 to 0.75, and no oxide of Hf or Zr could be checked. Other temperatures are nearly unchecked, and the cold values can be much lower still, as Si₃N₄'s was at 100 K.", "at_300_k_w_per_m_k": 0.972, "along_x_y_and_z_at_300_k_w_per_m_k": [0.992, 0.995, 0.929], "by_temperature_w_per_m_k": {"100 K": 0.452, "150 K": 0.652, "200 K": 0.793, "250 K": 0.895, "300 K": 0.972, "400 K": 1.08, "500 K": 1.14, "600 K": 1.18}}, "dielectric_response": {"method": "Perturbation theory in r²SCAN+rVV10 by our DFT code, on a shifted 2×2×2 mesh, with the ions' part from the harmonic modes at Γ. One soft mode can dominate that part in a cell.", "known_error": "These weren't themselves checked against measurements. In 356 oxide cells both constants were a median 2% above those of a method in VASP, whose static constant erred by about 25% against measured oxides. That one was 1.6 to 1.8 times too high for five of nine films with much La or Zr, and only 0.4 to 0.6 of the four highest measured constants, those of Nb₂O₅, SrTa₂O₆, LaLuO₃ and a bismuth borate.", "electronic_dielectric_constant": 2.32, "static_dielectric_constant": 4.67, "mean_born_charges_e": {"Al": 2.69, "N": -1.93, "O": -1.66, "Si": 3.19}}, "run_times": ["r²SCAN+rVV10 relaxation, perturbation theory with a field and Allen–Feldman sums in our DFT code (102 atoms): 396 s on 16 vCPUs (AMD EPYC)."]}